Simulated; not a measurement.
{"material": "amorphous B₅₈H₂₂Si₂₀ at 1.544 g/cm³", "family": "covalent amorphous films", "design": {"base": "B", "second": "Si", "second_percent": 20, "third": "H", "third_percent": 22, "fourth": null, "fourth_percent": 0, "packing": 70}, "nominal_atomic_percent": {"B": 58.0, "H": 22.0, "Si": 20.0}, "method": "One cell of this glass, which learned potentials quenched from the melt and DFT then relaxed. One cell's values scatter about the glass's. Springs hindered gas molecules from forming while it was hot, and where there is Si they also hinder any O from bonding to C or H. The density is an input. So fast a quench leaves far more dangling bonds than a real film has, and the composition may really crystallise or unmix. VASP then calculated the cells in r²SCAN+rVV10 at one k-point, without spin. A cell counts as relaxed if no force is over 0.15 eV/Å. A learned potential proposes how the ions follow a strain or a field, and directions in which it slides are pinned. That can leave one cell's modulus a fifth too high. The moduli are Voigt's averages, an upper bound. Neighbours are counted within 0.4 Å of the sum of their covalent radii but not across four-membered rings, and their means are over the atoms other than hydrogen. The mean bond length averages each kind of bond's median, and leaves out bonds to hydrogen. The formation energy is from the elements' crystals and molecules, whose runs had their own cutoff and k-meshes, with no correction. The electrons' responses are plain r²SCAN's. The spectrum is of independent electrons on a finer mesh, with the empty bands raised by HSE06's shift. The index is at 633 nm, from ε∞ in a finite field, with that spectrum's dispersion. A defect's absorption can pull a cell's index below √ε∞.", "check_against_measurements": {"summary": "Against measurements on deposited films, at their measured densities, this method's mean error, and its root-mean-square error in a change, were: Young's modulus 15% high and 31% (9 cases, and 4 with no value); index 31% high and 76% (10 cases, and 7 with no value); dielectric constant κ 4% low and 23% (13 cases, and 1 with no value). Over amorphous materials of all sorts, they were 1% high and 2% for 50 bond lengths, and 1% high and 13% for 53 coordination numbers. The index did no better than predicting no change. No formation energy or thermal conductivity was compared.", "properties": {"Young's modulus": {"bar": "missed, with an error in a change of 31%, against a bar of 22% and 143% for predicting no change", "least_change_taken_as_resolved": "37%"}, "dielectric constant κ": {"bar": "missed, with an error in a change of 23%, against a bar of 15% and 40% for predicting no change", "least_change_taken_as_resolved": "27%"}, "mean bond length": {"bar": "missed, with an error in a change of 2.7% among films, against a bar of 2% and 22% for predicting no change", "least_change_taken_as_resolved": "4%"}, "mean coordination number": {"bar": "missed, with an error in a change of 13% (15% among films), against a bar of 10% and 69% for predicting no change", "least_change_taken_as_resolved": "17%"}}, "failed": {"refractive index": "an error in a change of 76%, against a bar of 3.5% and 18% for predicting no change"}}, "atoms_in_the_cell": {"B": 70, "H": 26, "Si": 24}, "density_g_per_cm3": 1.544, "mean_coordination": 5.362, "mean_bond_length_angstrom": 1.904, "formation_energy_ev_per_atom": 0.199, "pressure_gpa": -1.769, "bulk_modulus_gpa": 35.593, "shear_modulus_gpa": 30.571, "electronic_dielectric_constant": 8.202, "hse06_gap_between_levels_at_gamma_ev": 0.884, "failures": [], "structure_from_the_learned_potential": {"cubic_cell_side_angstrom": 11.615, "positions_angstrom": {"B": [[6.763, 1.274, 3.936], [1.679, 0.417, 0.29], [0.873, 0.194, 8.89], [6.772, 0.38, 6.815], [1.397, 1.406, 3.01], [6.747, 2.913, 4.361], [3.606, 2.366, 1.362], [1.24, 11.587, 1.937], [10.418, 6.561, 8.621], [5.975, 7.215, 3.663], [9.381, 11.033, 9.705], [6.739, 3.323, 6.071], [1.448, 8.915, 8.832], [3.155, 1.885, 3.082], [10.822, 10.191, 10.306], [8.097, 5.758, 10.289], [0.522, 0.012, 10.697], [7.68, 5.339, 8.594], [8.661, 6.806, 8.962], [10.869, 10.854, 8.496], [2.701, 0.146, 2.934], [0.704, 10.267, 9.486], [8.866, 2.352, 2.225], [9.73, 6.493, 10.318], [5.874, 1.757, 5.52], [8.704, 6.46, 4.213], [9.095, 1.698, 5.629], [2.202, 2.196, 0.349], [8.259, 4.083, 9.72], [11.48, 9.309, 8.16], [3.399, 0.947, 0.228], [10.156, 11.483, 11.242], [4.363, 4.734, 5.154], [8.361, 1.178, 7.295], [7.689, 7.554, 3.332], [9.528, 0.771, 8.547], [0.153, 7.638, 8.098], [9.493, 4.778, 10.761], [0.471, 1.63, 9.674], [10.476, 4.789, 8.018], [8.263, 2.218, 3.915], [6.864, 8.608, 4.456], [3.728, 3.07, 8.867], [8.837, 4.104, 7.96], [8.803, 0.915, 2.891], [8.281, 0.525, 4.372], [8.295, 3.286, 5.212], [0.887, 1.598, 1.287], [10.425, 2.129, 9.436], [4.018, 0.753, 1.9], [9.275, 1.075, 10.274], [9.148, 5.914, 7.479], [4.702, 4.412, 8.578], [2.875, 11.161, 1.253], [10.795, 5.226, 9.708], [5.776, 4.812, 6.294], [6.728, 2.057, 7.268], [10.932, 1.374, 10.974], [1.982, 2.8, 2.02], [7.097, 5.902, 3.491], [9.923, 3.743, 9.317], [6.049, 5.167, 7.947], [5.631, 5.822, 4.761], [6.763, 0.085, 5.132], [11.223, 1.129, 8.181], [8.32, 0.011, 5.992], [7.514, 8.218, 6.081], [8.528, 6.762, 6.049], [8.622, 8.086, 4.792], [8.261, 2.878, 6.929]], "H": [[9.031, 4.237, 4.975], [5.05, 4.739, 2.056], [10.277, 1.738, 5.542], [7.97, 7.956, 2.253], [3.198, 10.036, 1.02], [8.968, 10.655, 6.193], [0.691, 1.54, 3.959], [9.737, 3.082, 1.902], [5.173, 4.231, 11.357], [6.12, 3.615, 3.652], [8.441, 10.303, 9.605], [7.648, 9.107, 6.921], [1.672, 3.927, 2.254], [10.068, 7.288, 11.129], [7.224, 6.117, 11.019], [9.513, 8.861, 4.685], [11.477, 1.547, 7.098], [7.118, 5.177, 2.56], [0.416, 10.751, 2.122], [9.68, 4.395, 0.254], [11.29, 1.906, 0.638], [10.676, 9.099, 10.747], [6.194, 11.228, 7.527], [9.903, 11.14, 0.738], [5.127, 7.473, 2.866], [9.709, 5.944, 3.834]], "Si": [[2.032, 2.941, 10.097], [7.527, 5.207, 5.323], [3.095, 6.189, 5.747], [5.452, 7.721, 5.624], [1.274, 6.213, 7.18], [5.146, 3.611, 1.108], [5.777, 2.345, 9.003], [3.632, 10.359, 4.029], [1.105, 5.036, 9.838], [4.004, 2.684, 4.937], [7.164, 7.514, 7.94], [2.802, 2.496, 7.059], [3.225, 8.568, 5.419], [5.963, 10.333, 3.948], [1.99, 7.102, 9.408], [2.972, 9.561, 7.581], [3.783, 6.233, 8.172], [0.78, 3.985, 7.555], [4.003, 1.069, 9.831], [7.127, 2.21, 1.172], [2.681, 0.281, 8.036], [4.946, 8.198, 7.938], [5.953, 0.451, 2.243], [7.645, 2.323, 10.524]]}}, "structure_relaxed_by_dft": {"cubic_cell_side_angstrom": 11.615, "positions_angstrom": {"B": [[6.652, 1.32, 3.942], [1.691, 0.411, 0.299], [0.993, 0.165, 8.891], [6.776, 0.389, 6.815], [1.34, 1.425, 3.007], [6.718, 2.934, 4.342], [3.585, 2.401, 1.418], [1.219, 11.594, 1.939], [10.394, 6.557, 8.544], [5.855, 7.141, 3.692], [9.401, 11.043, 9.678], [6.735, 3.319, 6.061], [1.467, 8.733, 8.766], [3.101, 1.905, 3.116], [10.836, 10.095, 10.253], [8.198, 5.685, 10.3], [0.572, 0.001, 10.69], [7.729, 5.331, 8.604], [8.69, 6.789, 8.982], [10.877, 10.93, 8.434], [2.653, 0.17, 2.975], [0.727, 10.288, 9.517], [8.888, 2.365, 2.209], [9.814, 6.44, 10.286], [5.859, 1.768, 5.515], [8.575, 6.472, 4.232], [9.065, 1.695, 5.573], [2.198, 2.23, 0.358], [8.363, 4.042, 9.657], [11.405, 9.353, 8.463], [3.415, 0.971, 0.301], [10.186, 11.483, 11.181], [4.357, 4.661, 5.264], [8.395, 1.159, 7.249], [7.548, 7.546, 3.328], [9.608, 0.731, 8.453], [11.607, 7.748, 8.215], [9.644, 4.717, 10.667], [0.534, 1.64, 9.604], [10.536, 4.86, 7.878], [8.217, 2.224, 3.863], [6.737, 8.598, 4.466], [3.756, 2.997, 8.822], [8.9, 4.107, 7.88], [8.909, 0.923, 2.86], [8.224, 0.556, 4.31], [8.268, 3.297, 5.173], [0.88, 1.602, 1.279], [10.514, 2.122, 9.351], [3.996, 0.786, 1.968], [9.32, 1.076, 10.2], [9.124, 5.921, 7.453], [4.764, 4.359, 8.673], [2.867, 11.184, 1.298], [10.907, 5.223, 9.588], [5.767, 4.796, 6.363], [6.758, 2.058, 7.254], [10.995, 1.341, 10.914], [1.947, 2.818, 2.039], [7.018, 5.876, 3.514], [10.036, 3.734, 9.183], [6.123, 5.082, 8.029], [5.536, 5.773, 4.789], [6.703, 0.089, 5.111], [11.312, 1.12, 8.118], [8.281, 0.002, 5.932], [7.425, 8.25, 6.086], [8.457, 6.83, 6.067], [8.5, 8.135, 4.75], [8.285, 2.875, 6.871]], "H": [[8.932, 4.295, 4.931], [5.076, 4.819, 1.95], [10.248, 1.724, 5.467], [7.824, 7.95, 2.243], [3.205, 10.054, 1.08], [8.907, 10.621, 6.114], [0.605, 1.564, 3.934], [9.705, 3.182, 1.928], [5.178, 4.125, 11.303], [6.091, 3.667, 3.666], [8.448, 10.321, 9.619], [7.537, 9.209, 6.878], [1.607, 3.94, 2.259], [10.171, 7.208, 11.116], [7.358, 5.99, 11.09], [9.387, 8.909, 4.581], [0.03, 1.537, 7.05], [7.087, 5.147, 2.587], [0.384, 10.762, 2.112], [9.896, 4.303, 0.137], [11.288, 1.91, 0.556], [10.491, 9.025, 10.64], [6.208, 11.225, 7.534], [9.899, 11.117, 0.66], [4.979, 7.423, 2.927], [9.591, 5.94, 3.898]], "Si": [[2.0, 2.966, 10.111], [7.447, 5.211, 5.369], [2.727, 5.792, 5.936], [5.28, 7.697, 5.594], [1.565, 6.553, 7.889], [5.157, 3.603, 1.107], [5.841, 2.501, 8.967], [3.526, 10.325, 4.051], [1.232, 5.152, 9.819], [3.963, 2.647, 4.948], [7.301, 7.715, 8.009], [2.85, 2.436, 7.022], [3.068, 8.41, 5.376], [5.898, 10.321, 3.936], [2.432, 7.194, 10.088], [3.025, 9.476, 7.543], [3.905, 6.206, 8.413], [0.923, 4.356, 7.132], [3.996, 1.159, 9.908], [7.134, 2.204, 1.159], [2.812, 0.206, 8.043], [5.023, 8.128, 7.916], [5.921, 0.475, 2.27], [7.695, 2.278, 10.532]]}}, "run_times": ["melt and quenches on learned NEPs in LAMMPS, and an anneal on PET-MAD-S 1.6, 6 runs (117 to 120 atoms): 5,787 to 5,984 s each on 4 vCPUs (AMD EPYC).", "r²SCAN+rVV10 relaxation in VASP, 4 runs (117 to 120 atoms): 943 to 2,222 s each on 16 vCPUs (AMD EPYC).", "r²SCAN response to a field in VASP, 2 runs (118 to 120 atoms): 520 to 814 s each on 16 vCPUs (AMD EPYC, Intel Xeon).", "r²SCAN response to a field in VASP (again, by damped steps, as the Born charges had missed their sum rule), 2 runs (118 to 120 atoms): 1,936 to 5,952 s each on 16 vCPUs (AMD EPYC, Intel Xeon).", "r²SCAN+rVV10 force constants in VASP, 2 runs (118 to 120 atoms): 591 to 721 s each on 16 vCPUs (Intel Xeon).", "r²SCAN+rVV10 elastic constants in VASP, with no result: 1,332 s on 16 vCPUs (AMD EPYC).", "HSE06 levels in VASP, 2 runs (118 to 120 atoms): 74 to 102 s each on 16 vCPUs (AMD EPYC).", "r²SCAN optical spectrum in VASP, 2 runs (118 to 120 atoms): 256 to 321 s each on 16 vCPUs (AMD EPYC, Intel Xeon).", "r²SCAN+rVV10 elastic constants in VASP, 2 runs (120 atoms): 714 to 1,503 s each on 16 vCPUs (AMD EPYC, Intel Xeon)."]}